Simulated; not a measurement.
{"film": "amorphous In–Ga–Zn oxide (In:Ga:Zn = 1:1:4)", "defect": "one H in an oxygen vacancy", "method": "Plane-wave PAW DFT in VASP 6.6.1, with the potentials In_d, Ga_d_GW, Zn, O and H, at 450 eV, in a periodic amorphous cell of about 72 metal atoms, made self-consistent at the one k-point (¼, ¼, ¼). Each run begins with a rough one in PBEsol, which in a charged cell gives a BRMIX warning, as it starts from neutral atoms. Every run is a single point at a structure that r²SCAN relaxed in our DFT code, in a cell that a learned potential had quenched. A defect's structure is a minimum from a search about one site. It needn't be the lowest there, nor its charge the stable one. The cell has one defect for about 100 O, and a uniform background cancels any charge. Its O are matched to the perfect film's by the least movement, which also names any vacant site, and a distance from the defect is from the nearest of that site and its H. r²SCAN and LAK are meta-GGAs, and HSE06 is a screened hybrid. A shift is a core electron's binding energy, as XPS sees it, less its element's mean in the perfect cell. An initial-state shift has no hole, and is that of the depth of r²SCAN's 1s level, for the metals too. A shift with the hole comes from the cost in total energy of taking an electron from one atom's O 1s, In 3d, Ga 2p or Zn 2p shell and out of the cell, while the valence electrons relax, without spin, and the atoms and the other core electrons are held. That cost less the 1s level's depth is set against its mean over eight O, or two atoms of that metal, drawn at random from the perfect cell, and the difference is added to the initial-state shift. A defect's cell is aligned with the perfect one on the levels of the half of the atoms that lie furthest from the defect. The atoms described are any hydroxyl's O, the nearest metal to any H on metal and, where electrons are trapped, the nearby metal or pair of metals whose spheres gain most s electrons in r²SCAN. Beside an H, those must also match the metals that hold the electrons in our DFT code. If that leaves no O or no metal, the most changed one is added, which is that within 4 Å whose 1s level the defect moves most, up or down. In, Ga and Zn count as bonded to O within 2.65, 2.35 and 2.5 Å, and to H within 2.45, 2.2 and 2.25, and H to O within 1.3.", "film's_making": "The film is modelled by 6 cubic, periodic and stoichiometric cells of 156 atoms, with no surface and no hydrogen of their own. A learned potential cooled each from a melt, at 10 K/ps from 1,900 to 700 K, at no pressure. 2 more of this film's cells were dropped for beginning to crystallise. r²SCAN relaxed the cells to zero pressure, though a cube keeps a shear stress of about 1 GPa, and aged them: it put a vacancy (neutral, and +2) or a proton at each O, or a hydride beside each metal atom, relaxed, undid that and relaxed again, and kept any form that was over 0.04 eV lower with no O–O or metal–metal bond. A wider search can still find lower ones. A sputtered or ALD film isn't made so, and its structure may differ.", "known_errors": "An initial-state shift can have the wrong sign beside a defect: in our first 450 or so defects, r²SCAN's hole added 0.4 to 1.0 eV at a hydroxyl, and took 0.3 to 1.0 eV from a metal with trapped electrons, 0.2 ± 0.1 from a hydride's metal and 0.1 ± 0.2 from an O beside a vacancy. Beside a charged defect that was alone, with no free carriers, the shifts would be roughly 0.2 eV higher for each positive charge and lower for each negative one, which can be 100% of them, and that isn't added. The few drawn atoms leave the zero of the shifts with a hole unsure by about 0.04 eV, or 8% of a shift of 0.5 eV. In five defects' cells, a cutoff of 600 eV or four k-points moved r²SCAN's shifts by at most 0.01 eV, or 2% of their mean size. Between gases, such shifts were within about 5% of those of PySCF with all electrons, though each metal had only two or three gases. No larger cell was tried, and no second code has repeated a film.", "lab_check": "Against hydroxyls' measured O 1s shifts in eight crystalline hydroxides and oxyhydroxides, r²SCAN's were 14% (0.16 eV) off on average, mostly too small, which passes our bar of 25%. LAK's and HSE06's were 12% off. In amorphous InGaZnO₄, ZnGa₂O₄ and ZnAl₂O₄, seven separations of O 1s from a metal's line, less the same in that metal's own oxide, were 92% (0.23 eV) off in r²SCAN, which misses that bar, though the sources themselves scatter by 0.1 to 0.3 eV. The shifts of metal–metal bonds in GaSe and InSe had the right sign and were 33% too small, but are too few for a test. No shift at a vacancy or a hydride was checked.", "series": "XPS shifts: single H atoms in oxygen vacancies in amorphous In–Ga–Zn oxide (In:Ga:Zn = 1:1:4)", "cell": {"name": "cell 6, site 94", "atoms_with_no_defect": "In12 Ga12 Zn48 O84", "side_Å": 12.51, "film's_density_g/cm³": 5.7}, "charge": "+1", "hydrogen_is": "H on metal", "metals_about_the_vacant_site_in_the_perfect_film": "Ga2Zn2", "atoms_within_4_Å_of_the_defect_or_described_below,_by_their_numbers_in_this_cell,_xyz_in_Å": "the vacant site: -0.12 -0.14 0.19; H 155: 0.00 0.00 0.00; Ga 19: -0.44 0.85 -1.30; Ga 17: 1.58 -0.79 0.67; O 148: 1.61 1.09 1.31; Zn 57: -1.30 -2.20 0.82; O 141: 0.65 -2.47 0.51; O 96: 0.21 -0.21 -2.67; O 137: -1.99 -0.82 2.01; Zn 58: 0.03 1.57 2.33; O 145: -2.27 0.98 -1.32; O 95: -1.88 -2.03 -1.06; O 153: -1.47 2.23 1.31; O 102: 2.80 -0.61 -0.75; O 118: 0.57 2.37 -1.71; Zn 37: 1.61 2.68 -0.07; Zn 65: -0.80 -1.90 -2.70; O 119: 2.26 -1.39 2.35; Zn 50: -3.33 -0.71 -0.98; Zn 25: 2.17 -0.37 -2.71; O 103: 0.30 0.47 3.94; Zn 36: -1.48 -0.29 3.85", "about_this_form": ["The film doesn't go back once this defect is undone, so its changes include a lasting rearrangement."], "atoms": [{"line": "O 1s of atom 148", "is": "the most changed O within 4 Å", "neighbours_(and_how_many_O_each_metal_has)": "Zn at 1.94 Å (4 O), Ga at 1.99 Å (4 O), Zn at 2.09 Å (4 O), In at 2.16 Å (5 O)", "from_the_defect_Å": 2.35, "in_the_perfect_film": "Zn at 2.00 Å (4 O), Zn at 2.00 Å (5 O), In at 2.08 Å (5 O), Ga at 2.15 Å (5 O)", "moved_from_there_Å": 0.14, "initial-state_shift_in_r²SCAN_eV": 0.62, "of_which_the_change_from_the_perfect_film_eV": 0.7, "shift_with_the_hole_eV": {"r²SCAN": 0.43, "LAK": 0.42, "HSE06": 0.45}}, {"line": "Ga 2p of atom 19", "is": "the nearest metal to an H on metal", "neighbours": "O at 1.83, 1.85 and 1.87 Å; H at 1.61 Å; nearest metal Zn at 3.02 Å", "from_the_defect_Å": 1.61, "in_the_perfect_film": "O at 1.84, 1.84, 1.84 and 1.88 Å; nearest metal Zn at 3.05 Å", "moved_from_there_Å": 0.02, "initial-state_shift_in_r²SCAN_eV": 0.48, "of_which_the_change_from_the_perfect_film_eV": 0.3, "shift_with_the_hole_eV": {"r²SCAN": 0.28, "LAK": 0.29, "HSE06": 0.3}}], "other_atoms_within_4_Å": {"columns": "the atom (and its neighbours), its distance from the defect in Å, its initial-state shift in r²SCAN, and the change in that from the perfect film, in eV", "rows": ["Ga 17 (4 O and 1 H, was 5 O) 1.88 0.74 0.48", "Zn 57 (4 O, was 5 O) 2.46 0.10 0.18", "O 141 (InGaZn2) 2.47 0.29 0.36", "O 96 (GaZn3) 2.69 0.23 0.01", "O 137 (GaZn2, was GaZn3) 2.70 -0.04 -0.02", "Zn 58 (4 O, was 5 O) 2.74 0.29 0.18", "O 145 (Ga2Zn) 2.80 0.43 0.01", "O 95 (Zn4) 2.88 0.09 0.09", "O 153 (GaZn2) 2.95 0.10 -0.02", "O 102 (GaZn3) 2.96 0.51 0.03", "O 118 (InGaZn2) 2.98 0.48 -0.01", "Zn 37 (4 O) 3.13 0.64 0.22", "Zn 65 (4 O) 3.40 -0.10 0.01", "O 119 (Ga2Zn2, was Ga2Zn) 3.45 0.44 0.06", "Zn 50 (4 O) 3.47 0.11 -0.02", "Zn 25 (4 O) 3.49 0.17 -0.01", "O 103 (InGaZn2) 3.82 0.25 -0.19", "Zn 36 (4 O) 3.90 -0.12 -0.18"]}, "initial-state_shifts_in_r²SCAN_of_the_cell's_83_O": {"mean_change_from_the_perfect_film_of_the_11_within_4_Å_eV": 0.09, "greatest_eV": {"here": 0.62, "at_the_same_sites_in_the_perfect_film": 0.64}, "number_over_+0.8_eV": {"here": 0, "at_the_same_sites_in_the_perfect_film": 0}}, "rough_addition_to_the_shifts_beside_the_defect_if_it_were_alone,_with_no_background_or_free_carriers,_as_a_point_charge_in_the_film's_calculated_static_permittivity_eV": 0.22, "mean_seconds_for_one_hole_on_16_vCPUs,_with_the_last_two_starting_from_r²SCAN's_orbitals": {"the start in PBEsol": 264, "r²SCAN": 396, "LAK": 410, "HSE06": 2570}, "run_times": ["r²SCAN ground state, with core levels and field gradients, in VASP, 2 runs (156 atoms): 728 to 768 s each on 16 vCPUs (Intel Xeon).", "single points with a core hole in r²SCAN, then LAK, then HSE06, in VASP, 2 runs (156 atoms): 3,617 to 3,664 s each on 16 vCPUs (AMD EPYC, Intel Xeon).", "LAK ground state, with core levels and field gradients, in VASP (156 atoms): 945 s on 16 vCPUs (AMD EPYC).", "HSE06 ground state, with core levels and field gradients, in VASP (156 atoms): 3,845 s on 16 vCPUs (Intel Xeon)."]}